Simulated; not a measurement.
{"formula": "MgCd7Te8", "space_group": "F-43m", "property": "thermal expansion", "method": {"name": "the quasi-harmonic approximation to first order (Grüneisen's relation), by finite displacements in r²SCAN+rVV10", "program": "The DFT code for the forces and stresses, with our own scripts for the phonons and their sums", "known_error": "In our test of r²SCAN on 31 insulators without moments, mostly simple and all bonded in three dimensions, the mean coefficient near 300 K was typically 9% from the measured one, and nine in ten were within 20%."}, "notes": ["The phonons are frozen waves at 3 special wavevectors, in supercells of up to 64 atoms, with the crystal pulled and pushed by up to 0.8%.", "The modes and the stiffness are kept as at 0 K, so above 300 K a real crystal's coefficient usually rises further than these do.", "The full quasi-harmonic approximation, which lets the crystal soften as it swells and here, as a simplification, takes each frequency as a straight line in the strain, tends to overshoot in insulators.", "The listed modes are at the volume of 0 K, and their Grüneisen parameters are for pressure from all sides. A single mode's is less sure than a group's, above all at a low frequency.", "Left out are defects, melting and other changes of phase, and any anharmonicity beyond the modes' shift with strain.", "A mean coefficient is over the directions, and at one temperature unless a range is named. The bulk moduli are Reuss's bound. Those at 0 and 300 K are the static lattice's at those temperatures' volumes, so they have only the softening that comes from swelling. The modes are grouped by frequency, and their Grüneisen parameters are weighted by heat capacity. Those, the thermal pressures and any compliances are at the volume of 0 K with zero-point motion, and the mean coefficient is the thermal pressure over three times the modulus there.", "Wavevectors q are in the reciprocal axes of the conventional cell.", "The values leave out spin–orbit coupling.", "The remaining notes are on the crystal's structure and ground state.", "The gap in r²SCAN+rVV10 is typically 20 to 30% too narrow, by our tests.", "With spin–orbit coupling a gap in r²SCAN+rVV10 is usually too narrow, so it needn't be nearer the real one than the gap without."], "caution": "The crystal's structure or ground state is in some doubt; see the notes after the results.", "values": {"mean_linear_expansion_at_300_K_1e-6_per_K": 4.7, "mean_linear_expansion_by_temperature_1e-6_per_K": {"100 K": 2.2, "200 K": 4.2, "300 K": 4.7, "400 K": 4.9, "500 K": 5.0, "700 K": 5.1, "1000 K": 5.1, "1300 K": 5.1}, "mean_linear_expansion_from_300_to_1000_K_1e-6_per_K": 5.0, "fully_quasi_harmonic_expansion_at_300_K_1e-6_per_K": 4.9, "mean_gruneisen_parameter_at_300_K": 0.51, "mean_frequency_by_third_of_the_modes_cm-1": {"lowest": 38, "middle": 119, "highest": 168}, "gruneisen_parameter_by_third_of_the_modes": {"lowest": -1.5, "middle": 1.3, "highest": 1.8}, "part_of_mean_expansion_by_third_of_the_modes_1e-6_per_K": {"lowest": -4.8, "middle": 4.2, "highest": 5.4}, "thermal_pressure_at_300_K_MPa_per_K": 0.59, "zero_point_swelling_percent_of_volume": 0.28, "volume_at_300_K_Å3_per_atom": 34.61, "density_at_300_K_g_per_cm3": 5.49, "static_bulk_modulus_GPa": 42, "bulk_modulus_at_0_K_GPa": 42, "bulk_modulus_at_300_K_GPa": 41, "heat_capacity_at_constant_pressure_at_300_K_J_per_K_mol_atoms": 24.3, "specific_heat_at_300_K_J_per_g_K": 0.212, "calculated_wavevectors": [{"at": "q = (1/2, 0, 0)", "percent_of_zone": 25.0, "modes_as_cm-1_and_gruneisen_parameter": [[22, -0.8], [22, -0.8], [29, -2.7], [30, -2.4], [31, -2.6], [31, -2.6], [35, -2.7], [35, -2.7], [38, -1.6], [38, -2.3], [38, 0.8], [39, -1.0], [39, -1.4], [39, -1.4], [46, -1.9], [46, -1.9], [49, -1.3], [98, 0.8], [102, 1.0], [103, 0.9], [103, 0.9], [110, 1.2], [124, 1.4], [125, 1.4], [128, 1.3], [128, 1.3], [141, 1.8], [141, 1.8], [142, 1.7], [142, 1.9], [143, 1.7], [143, 1.8], [143, 1.8], [143, 1.9], [146, 2.0], [146, 2.0], [147, 2.0], [147, 2.0], [148, 1.4], [150, 1.8], [151, 1.8], [151, 1.8], [151, 1.9], [152, 1.9], [162, 1.3], [246, 1.73], [246, 1.73], [256, 1.59]]}, {"at": "q = (1/2, 1/2, 0)", "percent_of_zone": 50.0, "modes_as_cm-1_and_gruneisen_parameter": [[20, -1.5], [30, -2.4], [31, -0.5], [31, -2.4], [35, -2.7], [36, -1.3], [36, -1.2], [37, -2.1], [37, -1.6], [40, -1.7], [40, -1.9], [43, -1.7], [47, -1.4], [48, -1.1], [48, -1.0], [53, -0.1], [59, 0.1], [88, 0.9], [92, 1.0], [103, 1.2], [105, 1.0], [107, 1.3], [110, 1.2], [120, 1.3], [130, 1.5], [137, 1.6], [138, 1.6], [140, 1.6], [140, 1.8], [142, 1.9], [142, 1.8], [143, 1.9], [144, 1.9], [144, 1.9], [144, 2.0], [146, 2.0], [146, 2.0], [146, 2.0], [151, 1.8], [152, 1.7], [153, 1.9], [153, 1.6], [153, 1.6], [154, 1.8], [160, 1.4], [245, 1.74], [246, 1.74], [255, 1.6]]}, {"at": "W", "percent_of_zone": 25.0, "modes_as_cm-1_and_gruneisen_parameter": [[32, -1.5], [32, -1.4], [33, -1.3], [34, -1.5], [38, -1.8], [39, -1.3], [39, -1.4], [39, -1.1], [39, -0.9], [41, -1.4], [41, -1.2], [46, -1.2], [50, -0.9], [51, -1.0], [54, -1.0], [58, -0.8], [77, 1.1], [80, 1.2], [81, 1.1], [89, 1.1], [105, 1.2], [108, 1.2], [112, 1.3], [112, 1.2], [132, 1.5], [132, 1.5], [135, 1.6], [136, 1.6], [142, 1.9], [143, 1.9], [143, 1.9], [143, 1.9], [144, 1.9], [144, 1.9], [145, 1.9], [145, 2.0], [146, 2.0], [146, 2.0], [154, 1.8], [154, 1.7], [154, 1.9], [155, 1.7], [155, 1.4], [156, 1.4], [156, 1.5], [244, 1.76], [244, 1.75], [255, 1.6]]}]}, "structure": {"cell": {"a": 13.013}, "sites": [["Mg", "4a", 0, 0, 0], ["Cd", "4b", 0.5, 0.5, 0.5], ["Cd", "24g", 0.0007, 0.25, 0.25], ["Te", "16e", 0.1236, 0.1236, 0.1236], ["Te", "16e", 0.625, 0.625, 0.625]], "relaxed_in": "r²SCAN+rVV10", "starting_structure": "an ordered model of a disordered alloy, made by putting other elements into a structure from the Materials Project or the Crystallography Open Database and relaxing it with the learned potential PET-OMat"}, "ground_state": {"method": "r²SCAN+rVV10", "program": "dft", "energy_above_hull_meV_per_atom": 1, "magnetic_order": "none"}, "notes_on_the_results": {"notes": ["As a check, a set that samples the zone more coarsely (2 special wavevectors, in supercells of up to 32 atoms) gives a mean coefficient of 4.6 × 10⁻⁶/K and a mean Grüneisen parameter of 0.50. Both sets were chosen by the learned potentials PET-OMAD and PET-MAD, which give 4.8 and 7.4 × 10⁻⁶/K for the mean coefficient, on structures that the potentials relaxed and DFT didn't.", "In the coarser set of wavevectors, the Grüneisen parameters of the groups of modes differ by up to 0.10, and their mean frequencies by up to 3%.", "Modes with a negative Grüneisen parameter, which stiffen as the crystal swells, take 4.9 × 10⁻⁶/K from the mean coefficient, which is 51% of what the rest adds. In the coarser set that share is 53%. They lie at 37 cm⁻¹ on average, with 53% of their kinetic energy on Cd.", "In DFT the crystal has no imaginary mode at the wavevectors that were calculated for these numbers, near the volume that zero-point motion gives it. It is stable throughout the zone in the learned potentials PET-OMAD, PET-MAD and PET-OMat, on structures that the potentials relaxed and DFT didn't.", "A separate calculation of its harmonic spectrum, by frozen waves, found no imaginary mode at its own wavevectors.", "The remaining notes are on the crystal's structure and ground state.", "The ground state's band edges weren't searched for again with spin–orbit coupling, so its gap with that may be too wide."]}, "run_times": {"this_property": ["The learned potential PET-OMAD, relaxation, and quasi-harmonic phonons in supercells (16-atom unit cell): 50 s on 4 vCPUs (Intel Xeon).", "The learned potential PET-MAD, relaxation, and quasi-harmonic phonons in supercells (16-atom unit cell): 69 s on 4 vCPUs (Intel Xeon).", "The learned potential PET-OMat, relaxation, and quasi-harmonic phonons in supercells (16-atom unit cell): 76 s on 4 vCPUs (AMD EPYC).", "r²SCAN+rVV10 single point, 12 runs (16 atoms, 4×4×4 k-mesh): 27 to 37 s each on 4 vCPUs (AMD EPYC), summing to 6.4 min.", "r²SCAN+rVV10 single point, 96 runs: from 55 s (32 atoms, 24 k-points) to 3.8 min (64 atoms, 12 k-points) on 16 vCPUs (AMD EPYC), summing to 3.2 h.", "Together these used 52 vCPU-hours."]}}